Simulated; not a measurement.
{"formula": "ZrAl2Si", "space_group": "I-4m2", "property": "optical response and colour of a metal", "method": {"name": "r²SCAN", "program": "dft", "known_error": "In our tests on 21 metals, its reflectance near 633 nm missed the measured one by 4 percentage points in the median, but by 19 to 28 in copper, TiN and AuAl₂, and in an earlier test by 38 in VN."}, "notes": ["The spectrum is that of independent particles, without local fields or spin–orbit coupling. The free electrons' damping isn't calculated, but taken as 0.1 eV. The transitions between bands are smeared by 0.1 eV, and their lifetimes, which would smooth peaks and dips, are left out.", "A reflectance is a flat surface's at normal incidence, and the colour is that of its mirror reflection in daylight. They and ε are means over polarisations. The film is free-standing and has that mean ε, and the sunlight is AM1.5G. The sphere is far smaller than the wavelength, and a value for a range is a mean over photon energy. The dip is the lowest clear local minimum from 390 to 750 nm, and its place is only rough.", "The lowest plasmon is taken as the first energy at which ε₁ rises through zero with an ε₂ under 2, or under 5 if that zero is sharp. The strongest peak of energy loss can lie far higher. Over 8 eV ε₁ often grazes zero, so the plasmon can be many eV wide, and another zero could have counted. Its energy hasn't been tested against measurement."], "caution": "The crystal's structure or ground state is in some doubt; see the notes after the results.", "values": {"unscreened_plasma_energy_of_free_electrons_eV": 2.75, "least_unscreened_plasma_energy_over_polarisations_eV": 2.13, "polarisation_of_plasmon_and_onset": "across c", "lowest_plasmon_eV": 17.35, "interband_onset_eV": null, "reflectance_percent": {"450 nm": 54, "550 nm": 53, "633 nm": 55, "650 nm": 54}, "permittivity_at_633_nm": {"ε1": 17, "ε2": 27}, "dip_in_reflectance": {"wavelength_nm": 480, "reflectance_percent": 52}, "interband_ε2": {"0.5 eV": 11, "0.75 eV": 15, "1 eV": 31, "1.25 eV": 34, "1.5 eV": 26, "2 eV": 28, "3 eV": 37, "5 eV": 13}, "colour_CIELAB": {"L*": 78, "a*": 2, "b*": -1, "C*": 2}, "sunlight_absorbed_by_an_opaque_piece_percent": 45, "daylight_through_a_10_nm_film_percent": 16, "width_of_hyperbolic_range_eV": 0.0, "absorption_of_a_small_sphere_in_water_um2_per_um3": {"400 to 700 nm": 6.5, "700 to 1350 nm": 2.9}, "mean_interband_ε2_from_800_to_2500_nm": 25}, "structure": {"cell": {"a": 3.897, "c": 8.647}, "sites": [["Zr", "2a", 0, 0, 0], ["Al", "2b", 0, 0, 0.5], ["Al", "2c", 0, 0.5, 0.25], ["Si", "2d", 0, 0.5, 0.75]], "relaxed_in": "r²SCAN", "starting_structure": "a calculated one from the Materials Project"}, "ground_state": {"method": "r²SCAN", "program": "dft", "energy_above_hull_meV_per_atom": 52, "magnetic_order": "none"}, "notes_on_the_results": {"notes": ["The free electrons' plasma energy is 2.75 eV (3.0 across c and 2.1 along c). The plasmon is given for light polarised across c, where the crystal conducts best. That polarisation's ε₁ first rises through zero at 0.53 eV, but with an ε₂ of 15 that is too damped to count as a plasmon. The lowest zero that is sharp, or has little loss, is the plasmon at 17.35 eV.", "Up to 8 eV, the mean ε₂ of the transitions between bands has local peaks of 41 at 1.2 eV and 38 at 3.1 eV. For light polarised across c, the ε₂ of the transitions between bands is already over 1 at 0.3 eV, the lowest energy that is looked at, so no onset is given. A clear window, in which it stays under 1 just above the plasmon, is looked for only where the plasmon lies under 5 eV.", "At 633 nm, depending on the polarisation, it reflects 53% across c and 59% along c, a contrast of 6 points.", "The absorption of a small sphere of it in water has no strong, clear peak between 0.5 and 5 eV, but rises to 35 μm² per μm³ by 5 eV. The sphere's plasmon needs ε₁ near −3.5 and a small ε₂.", "From 3.01 eV to 3.31 eV, ε₁ is negative for one polarisation and positive for another, and that is the widest of several such stretches. But to count as hyperbolic it has to be larger in size than ε₂ in both, and no such range is 0.05 eV wide. Within that stretch it comes nearest at 3.14 eV, where ε is 8.0 + 37i across c and −8.1 + 36i along c.", "The remaining notes are on the crystal's structure and ground state.", "Another structure of this formula, one from Alexandria in space group I4/mmm, lies 10 meV per atom below the crystal."]}, "run_times": {"this_property": ["r²SCAN single point with independent-particle optics (4 atoms, 864 k-points, 38 bands, k·p interpolation between the k-points): 30 s on 4 vCPUs (Intel Xeon)."]}}